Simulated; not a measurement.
{"material": "amorphous Hf₀.₉Ti₀.₁O₂ on monolayer WSe₂", "family": "amorphous insulators on monolayer channels", "design": {"channel": "WSe2", "host": "Hf", "guest": "Ti", "share": 0.1, "nitrogen": 0}, "what": "one cell of amorphous Hf₀.₉Ti₀.₁O₂", "formula": "Hf30Ti3O66", "method": "Quenched from the melt with the learned potential PET-MAD, which also gave the vibrations, and relaxed with its cell in r²SCAN (our DFT code). The gap with vibrations is from one snapshot, so its difference from the gap at rest is noisy. A gap is at Γ. It passes over one filled level for every 20 anions, and up to as many empty ones that are spread over fewer than ten atoms. The optical permittivity is from r²SCAN in VASP.", "check_against_measurements": {"summary": "This method failed its check, against 20 barriers for holes by photoemission on MoS₂ and WS₂ of one or more layers. A change of insulator was 1.31 eV off (root mean square), where 0.5 was allowed and predicting no change gives 1.28. The values were 1.0 eV off, and the worst, one each of TiO₂ and ZnO, 2.5 eV. Three changes of channel on silica were 0.95 eV off, against 0.57. Six conduction edges by internal photoemission were from 0.4 eV too low to 1.4 eV too high. These figures are from before hydrogen was tethered to the anions in the melt. The channel's gap, which the barrier for electrons subtracts, is unchecked, as are the density, the permittivity and the bonds.", "properties": {}}, "caveats": ["By our own rule, a cell is partly crystallised if its cations' strongest Bragg peak is over half a perfect crystal's. Glassy ones have 0.15 to 0.4 of it, and some lie between.", "The hybrid's gaps of these glasses can miss those of real films by about 2 eV either way. Silica's is 9.9 eV against a measured 8.9 (Afanas'ev and Stesmans, 2000)."], "quench_ps": 14.7, "partly_crystallised": false, "density_g_cm3": 8.749, "optical_permittivity_zz": 4.365, "gap_ev": {"r2scan": 4.011, "hse06": 5.357, "dielectric_dependent_pbe0": 5.914, "dielectric_dependent_pbe0_with_vibrations": 5.772}, "cations": {"Hf": {"anions_around": 6.733, "median_bond_angstrom": 2.109}, "Ti": {"anions_around": 5.667, "median_bond_angstrom": 1.922}}, "largest_force_left_ev_angstrom": 0.031, "structure_from_learned_potential": {"lattice_angstrom": [[10.785, 0.0, 0.0], [0.0, 10.785, 0.0], [0.0, 0.0, 10.785]], "sites_fractional": [["O", 0.5412, 0.096, 0.9837], ["Hf", 0.2294, 0.1703, 0.6623], ["Hf", 0.5238, 0.0975, 0.1778], ["Hf", 0.734, 0.0412, 0.9891], ["O", 0.0517, 0.1591, 0.7637], ["O", 0.4169, 0.3513, 0.0095], ["O", 0.7716, 0.0563, 0.8026], ["Hf", 0.9192, 0.5756, 0.322], ["Hf", 0.0051, 0.8414, 0.9894], ["Ti", 0.2721, 0.9032, 0.7645], ["O", 0.9662, 0.2472, 0.5394], ["O", 0.0789, 0.949, 0.3774], ["Hf", 0.4455, 0.6731, 0.7057], ["Hf", 0.438, 0.5359, 0.0273], ["O", 0.8297, 0.4343, 0.2261], ["O", 0.5782, 0.2856, 0.7944], ["O", 0.8761, 0.8368, 0.842], ["O", 0.6658, 0.454, 0.4886], ["Hf", 0.5649, 0.3309, 0.6079], ["O", 0.2846, 0.843, 0.3116], ["Hf", 0.0723, 0.1894, 0.9495], ["Hf", 0.2326, 0.6675, 0.2193], ["O", 0.421, 0.2455, 0.2209], ["O", 0.0654, 0.5667, 0.1995], ["O", 0.0317, 0.6561, 0.9188], ["O", 0.7408, 0.9137, 0.3697], ["O", 0.2502, 0.1958, 0.9975], ["O", 0.3755, 0.9769, 0.1229], ["O", 0.0883, 0.0124, 0.0289], ["Hf", 0.7136, 0.5452, 0.108], ["O", 0.3339, 0.5393, 0.6192], ["O", 0.619, 0.9365, 0.1498], ["Hf", 0.7533, 0.8059, 0.206], ["O", 0.8384, 0.345, 0.7242], ["O", 0.6228, 0.7261, 0.7415], ["O", 0.6162, 0.513, 0.9465], ["O", 0.4041, 0.8189, 0.8513], ["Hf", 0.4897, 0.8464, 0.0246], ["O", 0.0507, 0.3176, 0.1086], ["O", 0.8332, 0.4357, 0.9857], ["O", 0.3623, 0.5832, 0.3396], ["O", 0.1631, 0.3673, 0.6061], ["Hf", 0.0719, 0.2455, 0.3787], ["O", 0.8515, 0.917, 0.0817], ["O", 0.1221, 0.849, 0.8235], ["O", 0.0761, 0.5649, 0.6843], ["Hf", 0.6589, 0.0351, 0.49], ["O", 0.8478, 0.0288, 0.5512], ["O", 0.4468, 0.3855, 0.4523], ["Hf", 0.2045, 0.8416, 0.4815], ["O", 0.6972, 0.1721, 0.1442], ["O", 0.1927, 0.1499, 0.2434], ["Hf", 0.5451, 0.5395, 0.3706], ["O", 0.3198, 0.7867, 0.6301], ["O", 0.8859, 0.1678, 0.9899], ["O", 0.1564, 0.6607, 0.4118], ["O", 0.8634, 0.6601, 0.1075], ["O", 0.3066, 0.3061, 0.7766], ["O", 0.2365, 0.3557, 0.3349], ["Hf", 0.0069, 0.5095, 0.0261], ["O", 0.1269, 0.8011, 0.1294], ["O", 0.2142, 0.9834, 0.6169], ["O", 0.8268, 0.5769, 0.7572], ["O", 0.6406, 0.892, 0.9094], ["O", 0.0343, 0.4362, 0.4128], ["Hf", 0.265, 0.3146, 0.1381], ["Hf", 0.4321, 0.2137, 0.8851], ["Hf", 0.1964, 0.9702, 0.1949], ["Ti", 0.7295, 0.453, 0.8261], ["O", 0.3776, 0.7087, 0.0923], ["Hf", 0.8659, 0.1627, 0.6799], ["O", 0.6077, 0.9463, 0.6341], ["O", 0.3235, 0.0665, 0.803], ["Hf", 0.2401, 0.5005, 0.4618], ["O", 0.5422, 0.6649, 0.52], ["Hf", 0.9734, 0.722, 0.7309], ["O", 0.6207, 0.7151, 0.0884], ["Hf", 0.7096, 0.6198, 0.5946], ["O", 0.2088, 0.1614, 0.4763], ["O", 0.711, 0.6323, 0.303], ["Hf", 0.2227, 0.4691, 0.768], ["O", 0.9132, 0.7621, 0.3186], ["O", 0.8794, 0.5711, 0.512], ["O", 0.6039, 0.4977, 0.7055], ["O", 0.5153, 0.0861, 0.3719], ["O", 0.9271, 0.1758, 0.2919], ["O", 0.547, 0.4898, 0.1855], ["Hf", 0.9706, 0.4299, 0.5992], ["O", 0.0948, 0.4007, 0.8931], ["O", 0.2643, 0.5027, 0.1062], ["O", 0.6925, 0.2029, 0.5695], ["Hf", 0.9192, 0.8839, 0.4582], ["Hf", 0.3713, 0.2203, 0.4045], ["Hf", 0.861, 0.2636, 0.1531], ["O", 0.3651, 0.5691, 0.8508], ["O", 0.8154, 0.7847, 0.6133], ["O", 0.4192, 0.1987, 0.5884], ["O", 0.0438, 0.8045, 0.5761], ["Ti", 0.7115, 0.8749, 0.7534]]}, "structure_after_r2scan": {"lattice_angstrom": [[10.497, -0.138, -0.006], [-0.138, 11.012, 0.059], [-0.006, 0.059, 10.763]], "sites_fractional": [["O", 0.5415, 0.1003, 0.9827], ["Hf", 0.2336, 0.1689, 0.6604], ["Hf", 0.5187, 0.0942, 0.1799], ["Hf", 0.7331, 0.0429, 0.9909], ["O", 0.0555, 0.157, 0.7646], ["O", 0.4169, 0.3602, 0.0055], ["O", 0.7824, 0.0455, 0.8044], ["Hf", 0.9218, 0.582, 0.3274], ["Hf", 0.9943, 0.8276, 0.996], ["Ti", 0.2722, 0.907, 0.7643], ["O", 0.9588, 0.2547, 0.5393], ["O", 0.0797, 0.9479, 0.3773], ["Hf", 0.4439, 0.678, 0.7029], ["Hf", 0.4386, 0.5421, 0.028], ["O", 0.8311, 0.4421, 0.2277], ["O", 0.5983, 0.2932, 0.8062], ["O", 0.8705, 0.8188, 0.844], ["O", 0.6685, 0.4494, 0.491], ["Hf", 0.5628, 0.3297, 0.6076], ["O", 0.2875, 0.8425, 0.3113], ["Hf", 0.0714, 0.1762, 0.9514], ["Hf", 0.2305, 0.6725, 0.2201], ["O", 0.4282, 0.2482, 0.2172], ["O", 0.0628, 0.5706, 0.1975], ["O", 0.0354, 0.6502, 0.9196], ["O", 0.7326, 0.9126, 0.3734], ["O", 0.2562, 0.1962, 0.996], ["O", 0.3692, 0.9762, 0.1199], ["O", 0.0829, 0.0092, 0.0318], ["Hf", 0.7227, 0.5542, 0.1052], ["O", 0.3343, 0.5465, 0.613], ["O", 0.6148, 0.938, 0.1485], ["Hf", 0.7474, 0.8098, 0.208], ["O", 0.8415, 0.338, 0.7313], ["O", 0.6252, 0.7197, 0.7472], ["O", 0.6205, 0.5157, 0.947], ["O", 0.4013, 0.821, 0.8501], ["Hf", 0.4833, 0.8474, 0.0254], ["O", 0.0567, 0.3131, 0.1075], ["O", 0.8426, 0.4377, 0.9917], ["O", 0.3615, 0.5809, 0.3346], ["O", 0.163, 0.3666, 0.6069], ["Hf", 0.0648, 0.2541, 0.3807], ["O", 0.848, 0.9208, 0.0822], ["O", 0.1202, 0.8485, 0.8257], ["O", 0.084, 0.5631, 0.6853], ["Hf", 0.6524, 0.0327, 0.4933], ["O", 0.8477, 0.0303, 0.549], ["O", 0.4421, 0.384, 0.4535], ["Hf", 0.2068, 0.8417, 0.482], ["O", 0.6955, 0.1712, 0.1476], ["O", 0.2014, 0.1493, 0.2467], ["Hf", 0.5465, 0.5361, 0.37], ["O", 0.3206, 0.792, 0.6295], ["O", 0.8817, 0.1752, 0.9889], ["O", 0.153, 0.6608, 0.411], ["O", 0.8622, 0.684, 0.0999], ["O", 0.3343, 0.3098, 0.7588], ["O", 0.2341, 0.357, 0.3298], ["Hf", 0.0306, 0.4998, 0.0214], ["O", 0.1224, 0.8029, 0.134], ["O", 0.2207, 0.986, 0.6132], ["O", 0.8339, 0.563, 0.748], ["O", 0.6369, 0.8944, 0.9105], ["O", 0.0345, 0.4408, 0.417], ["Hf", 0.2667, 0.3163, 0.1363], ["Hf", 0.4306, 0.2174, 0.8923], ["Hf", 0.1883, 0.9706, 0.2006], ["Ti", 0.7174, 0.4365, 0.8285], ["O", 0.3687, 0.7081, 0.0875], ["Hf", 0.8645, 0.1628, 0.6789], ["O", 0.6043, 0.9392, 0.636], ["O", 0.3231, 0.07, 0.8055], ["Hf", 0.2357, 0.5004, 0.4592], ["O", 0.5452, 0.6605, 0.5174], ["Hf", 0.9778, 0.7137, 0.7328], ["O", 0.612, 0.7164, 0.0891], ["Hf", 0.7121, 0.617, 0.5998], ["O", 0.1994, 0.1661, 0.4774], ["O", 0.7132, 0.6316, 0.3], ["Hf", 0.2339, 0.4631, 0.7622], ["O", 0.9101, 0.7656, 0.3222], ["O", 0.8832, 0.5759, 0.5141], ["O", 0.5987, 0.4931, 0.706], ["O", 0.5074, 0.0816, 0.3709], ["O", 0.9215, 0.1854, 0.2875], ["O", 0.5481, 0.4932, 0.183], ["Hf", 0.9652, 0.4339, 0.6072], ["O", 0.1081, 0.3938, 0.8887], ["O", 0.2542, 0.5015, 0.0968], ["O", 0.6874, 0.1985, 0.575], ["Hf", 0.9137, 0.8825, 0.4634], ["Hf", 0.3666, 0.2189, 0.3979], ["Hf", 0.8549, 0.2747, 0.1487], ["O", 0.3694, 0.5722, 0.8482], ["O", 0.8146, 0.7835, 0.6139], ["O", 0.4226, 0.1904, 0.5798], ["O", 0.0454, 0.8028, 0.5778], ["Ti", 0.7128, 0.8709, 0.7579]]}, "run_times": ["r²SCAN and HSE06 on the channel in our DFT code, 2 runs (3 to 12 atoms): 24 to 45 s each on 16 vCPUs (AMD EPYC, Intel Xeon).", "melt, quench and vibrations of the glass with PET-MAD, 6 runs (99 atoms): 1,401 to 1,451 s each on 4 vCPUs (AMD EPYC).", "r²SCAN relaxation of the glass in our DFT code, 6 runs (99 atoms): 182 to 562 s each on 16 vCPUs (AMD EPYC).", "levels of the glass in our DFT code, once with HSE06 and twice with dielectric-dependent PBE0, 6 runs (99 atoms): 435 to 839 s each on 16 vCPUs (AMD EPYC, Intel Xeon).", "melt and quench of the film with PET-MAD, 16 runs (132 atoms): 1,565 to 3,953 s each on 4 vCPUs (AMD EPYC).", "relaxation of the sheet on the film with PET-MAD and D3, 16 runs (168 atoms): 408 to 950 s each on 4 vCPUs (AMD EPYC).", "r²SCAN+rVV10 relaxation of the stack in our DFT code, 16 runs (168 atoms): 95 to 374 s each on 16 vCPUs (AMD EPYC, Intel Xeon)."]}